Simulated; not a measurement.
{"step": "PF3* → PF2* + F*", "face": "RuAl(100)", "about": "Part of a network of reactions for the thermal atomic layer deposition of RuAl on itself. The slab was cut from the crystal at rev-vdW-DF2's lattice (a = 2.993 Å), and is 8.8 Å thick, with its lowest 57% of atoms held and Al outermost. In rev-vdW-DF2 it had the lowest surface energy of 8 endings of 5 low-index faces that aren't polar, each in its smallest cell, at chemical potentials midway between those of the film's equilibria with its two neighbouring solids. In rev-vdW-DF2's tests of this slab with Cl, CO and an adatom, a finer k-mesh than the energies' moved an energy of adsorption by up to 0.02 eV (0.9%), a wider cell (where the site was the same) by 0.02 eV (0.9%), and more held layers by 0.02 eV (1.2%), where the percentages are of those energies' mean size.", "method": "Plane-wave PAW DFT in our DFT code. rev-vdW-DF2 made the structures and vibrations, from starts that learned potentials proposed, and r²SCAN+rVV10, optB88-vdW and RPBE are single points on those structures. optB88-vdW is close kin to rev-vdW-DF2, so their agreement shows little, and RPBE has no dispersion, so it binds large fragments too weakly. A star marks what is adsorbed. Each fragment is alone in its cell on a clean face, where a film that grows is crowded and rough. Energies are electronic, with no zero-point energy unless they say so. The slab is Al48Ru36, with its lowest 48 atoms held, in a cell of 1.07 nm² by 25 Å, with a dipole correction. Its k-mesh is 2×2 shifted for structures and 3×3 for energies, which are extrapolated from a Gaussian smearing of 0.2 eV. Each energy had a search for lower electronic states. rev-vdW-DF2's also tested for a magnet, and the other methods have spin only where it found one. Wavenumbers are with the slab held still, so by the reduced mass the stretch of a bond to one of its atoms is too low, by up to about half where that atom is much the lighter. Reactants and products are each at their lowest found, and apart, from runs that aren't among those timed here. Free molecules and solids were relaxed in rev-vdW-DF2 too, in cells and meshes of their own, and each method has one cutoff for them and the slab. Atoms count as bonded within 1.22 times the sum of their covalent radii plus 0.1 Å, and hollows of different stacking aren't told apart.", "search": "The learned potential PET-MAD began 18 scans and 40 guesses with the bonds half made, and refined the lowest, which it also tried at 24 other places. Another learned potential climbed from 32 copies of the lowest tops. DFT tried 2 of the lowest paths, and a lower one may exist. Moves between sites and conformers are taken to be faster than the step. One calculator jumped between all these structures, which is the likely cause of any warning on its trajectory's energy.", "known_errors": ["Against 15 barriers of small molecules on Ru, Rh, Ir and NiAl, derived from measurements (three are those of functionals that match molecular beams, one of them RPBE), the mean absolute error was 0.41 eV (46% of the mean size) in rev-vdW-DF2, 0.50 (55%) in r²SCAN+rVV10, 0.35 (39%) in optB88-vdW and 0.16 (18%) in RPBE. On average rev-vdW-DF2 put the 7 from the gas 0.56 eV (77%) too low, the 5 splittings on the surface 0.29 eV (31%) too low and the 3 recombinations 0.28 eV (22%) too high. In rev-vdW-DF2, 29 differences between them of over 0.2 eV (0.87 on average) were 58% off, and 86% had the right sign. So rev-vdW-DF2 missed our pass mark (0.2 eV and 25%, with differences under 50% off and 85% right in sign). RPBE met it. Trends between faces are barely tested. No measured case had a halogen, a precursor or a large ligand, or was on Mo or a silicide.", "A random 162 steps were searched again on PET-MAD alone, about three times as hard and from another seed. In rev-vdW-DF2 its top was over 0.1 eV lower (about 14% of a typical barrier) in 24, and that much higher in 11. Only 10 of the lower ones were converged saddles that lead to the products, and those were at most 0.5 eV lower.", "As a test of the program alone, VASP made r²SCAN+rVV10 single points on the same structures for 1099 steps of smaller fragments without spin. Its barriers differed from our DFT code's by a mean 0.004 eV (0.6% of their mean size), and by at most 0.03."], "outcome": "The top is a saddle that was converged on DFT's forces, with a negative curvature along its mode. DFT relaxations from its two sides gave the structures before and after it. Those could stop at 0.05 eV/Å, so either may be a shelf and no true minimum.", "top_above_the_reactants_eV": {"rev-vdW-DF2": 0.01, "r²SCAN+rVV10": 0.02, "optB88-vdW": -0.01, "RPBE": 0.01, "range": "0.03 eV, of values near zero (0.03 eV without RPBE)"}, "top_above_the_free_molecule_eV": {"rev-vdW-DF2": -1.8, "r²SCAN+rVV10": -1.62, "optB88-vdW": -1.94, "RPBE": -1.27, "range": "0.67 eV, 40% of their mean size (0.32 eV without RPBE)", "signs": "agree"}, "rates": {"about": "By transition-state theory, at kT/h over the highest in free energy of the top and the two sides, with no tunnelling, diffusion or count of equivalent paths. Where two fragments meet, a constant is per site, and is to be multiplied by both coverages. The adsorbate's atoms vibrate harmonically on a rigid slab, with imaginary modes and those under 50 cm⁻¹ raised to that, which understates the entropy of what is loosely bound.", "°C": [200, 300, 400], "forward": {"rev-vdW-DF2_zero_point_change_to_the_top_eV": 0.0, "rev-vdW-DF2_prefactor_over_the_top_at_300_°C_per_s": "1.4e+12", "log10_rate_constant_per_s": {"rev-vdW-DF2": [12.0, 12.0, 12.1], "r²SCAN+rVV10": [11.9, 11.9, 12.0], "optB88-vdW": [12.2, 12.2, 12.2], "RPBE": [12.1, 12.1, 12.1], "range": [0.3, 0.3, 0.2], "range_without_RPBE": [0.3, 0.3, 0.2]}}, "backward": {"rev-vdW-DF2_zero_point_change_to_the_top_eV": -0.02, "rev-vdW-DF2_prefactor_over_the_top_at_300_°C_per_s": "1.1e+12", "log10_rate_constant_per_s": {"rev-vdW-DF2": [7.6, 8.4, 8.9], "r²SCAN+rVV10": [6.5, 7.5, 8.2], "optB88-vdW": [7.7, 8.5, 9.0], "RPBE": [5.5, 6.6, 7.5], "range": [2.2, 1.9, 1.5], "range_without_RPBE": [1.2, 1.0, 0.8]}}, "from_the_gas": {"about": "Of an ideal gas that is trapped at every collision, and then either leaves or takes this step, on 15 sites a nm².", "collisions_per_site_and_s_at_10_Pa": [8600.0, 7800.0, 7200.0], "log10_chance_per_collision": {"rev-vdW-DF2": [0.0, 0.0, 0.0], "r²SCAN+rVV10": [0.0, 0.0, 0.0], "optB88-vdW": [0.0, 0.0, 0.0], "RPBE": [0.0, 0.0, 0.0], "range": [0.0, 0.0, 0.0], "range_without_RPBE": [0.0, 0.0, 0.0]}}}, "in_rev-vdW-DF2": {"apart": {"PF3*": "P to 4 Al; F to 1 Al (×2)", "F*": "F to 1 Al", "PF2*": "P to 2 Al"}, "along_the_path": {"before": {"eV_against_the_top_on_the_structures_mesh": -0.01, "parting_P2–F3_Å": 2.15, "bonded": "P to 4 Al; F to 1 Al (×2)"}, "top": {"eV_against_the_top_on_the_structures_mesh": 0.0, "parting_P2–F3_Å": 2.37, "bonded": "P to 2 Al; F to 1 Al (×2)"}, "after": {"eV_against_the_top_on_the_structures_mesh": -0.17, "parting_P2–F3_Å": 3.15, "bonded": "P to 1 Al; F to 1 Al (×2)"}}, "at_the_top": {"bonds_to_the_slab_Å": {"P2–Al(s)": [2.56, 2.91], "F3–Al(s)": [1.75], "F4–Al(s)": [1.83]}, "own_bonds_Å": {"F1–P2": 1.64, "P2–F4": 1.96}, "bader_charge_e": -1.83, "bader_charges_e": {"F1": -0.78, "P2": 0.67, "F3": -0.88, "F4": -0.85}, "work_function_eV": {"clean": 3.36, "with_it": 4.46}, "largest_move_of_a_slab_atom_Å": 0.22, "wavenumbers_cm-1": "23 83 119 128 149 179 228 268 287 428 476 689", "structure_Å": "F1 0.00 0.00 3.65; P2 -0.58 0.10 2.12; F3 -1.21 2.38 1.88; F4 -0.34 -1.84 1.89; Al(s) 1.06 0.54 0.20; Al(s) -0.50 -1.98 0.07; Al(s) -1.35 2.27 0.14"}}, "notes": ["No barrier was sought between the gas and its adsorbed state."], "doubts": ["Some of these results are doubtful; see the notes after them."], "notes_on_the_results": {"doubts": ["On a rigid slab the saddle has no imaginary mode, so its lowest one is left out of the rates."]}, "run_times": ["a search for a fragment's poses with the learned potential PET-MAD (88 atoms): 361 s on 16 vCPUs (AMD EPYC).", "a search for a step's saddles with the learned potential PET-MAD (88 atoms): 1,064 s on 16 vCPUs (Intel Xeon).", "rev-vdW-DF2 search for a saddle and its ends in our DFT code, with the learned potential PET-MAD choosing the steps, 3 runs (88 atoms): 444 to 4,216 s each on 16 vCPUs (AMD EPYC, Intel Xeon).", "rev-vdW-DF2 relaxation of a slab in our DFT code (84 atoms): 28 s on 16 vCPUs (AMD EPYC).", "rev-vdW-DF2 single point on a slab in our DFT code, with a search for lower electronic states, 3 runs (84 to 88 atoms): 19 to 823 s each on 16 vCPUs (AMD EPYC, Intel Xeon).", "r²SCAN+rVV10 single point on a slab in our DFT code, with a search for lower electronic states, 2 runs (84 to 88 atoms): 89 to 245 s each on 16 vCPUs (AMD EPYC, Intel Xeon).", "optB88-vdW single point on a slab in our DFT code, with a search for lower electronic states, 2 runs (84 to 88 atoms): 34 to 42 s each on 16 vCPUs (AMD EPYC).", "RPBE single point on a slab in our DFT code, with a search for lower electronic states, 2 runs (84 to 88 atoms): 21 to 501 s each on 16 vCPUs (AMD EPYC, Intel Xeon).", "searches for saddles and their ends with a learned potential, and not DFT (88 atoms): 7 s on one shared H100.", "rev-vdW-DF2 relaxation of a held top in our DFT code, with the learned potential PET-MAD choosing the steps (88 atoms): 271 s on 16 vCPUs (Intel Xeon).", "rev-vdW-DF2 force constants of an adsorbate by finite differences in our DFT code (88 atoms): 337 s on 16 vCPUs (AMD EPYC)."]}